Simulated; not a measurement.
{"formula": "C2H8AuBrN4S2", "space_group": "C2/c", "property": "orbital make-up of the electronic states", "method": {"name": "r²SCAN+rVV10, with Löwdin's projections of the states", "program": "our DFT code", "known_error": "In our tests on 61 crystals, our DFT code and VASP agreed within 0.05 eV on a centre and 1 point on a share nine times in ten, but another choice of orbitals often changes a share by 10 to 60% of itself, and typically moves a centre by 0.1 eV, or by 0.3 for an early metal's d and 0.7 for a metal's p."}, "notes": ["Our DFT code projects the states on free atoms' orbitals, made orthogonal by Löwdin's method, and our own script averages over energy, so counts and shares are approximate.", "A shell's centre is the mean energy of the middle 80% of its filled states, over all its element's atoms, and its marks are the means around their 10% and 90% points. Its count includes its share of the bonds, so a formally empty shell has one too.", "Energies are from the valence-band top, and states are counted down to −12 eV. A shell may have gaps between its marks, so its centre is a mean and needn't be a level. Weight in a distant band can pull a mark far out, and the centre too.", "The shares of the highest filled and the lowest empty state are means over any states that are degenerate with them. Those within 0.3 eV can differ, since a flatter band nearby can outweigh that state.", "The rest of the states lies in shells that aren't named, such as most elements' outer s, or in no orbital, as between the atoms. At the lowest empty state it is so large that the named shells are a poor description. Most metals' empty p shells aren't projected on, so their neighbours' counts and shares take in part of that weight.", "These states are calculated without spin–orbit coupling, which would split Au 5d and Br 4p.", "The remaining notes are on the crystal's structure and ground state.", "In a crystal of molecules, the gap in r²SCAN+rVV10 was typically 35 to 45% narrower than by G₀W₀ in our tests.", "With spin–orbit coupling a gap in r²SCAN+rVV10 is usually too narrow, so it needn't be nearer the real one than the gap without."], "caution": "Some of these results are doubtful; see the notes after them.", "values": {"filled_shells": {"Au 5d": {"electrons_per_atom": 9.6, "centre_eV": -2.9, "lower_mark_eV": -4.7, "upper_mark_eV": -1.4}, "C 2p": {"electrons_per_atom": 1.9, "centre_eV": -6.81, "lower_mark_eV": -9.9, "upper_mark_eV": -4.6}, "N 2p": {"electrons_per_atom": 4.1, "centre_eV": -6.62, "lower_mark_eV": -10.6, "upper_mark_eV": -1.8}, "H 1s": {"electrons_per_atom": 0.5, "centre_eV": -8.73, "lower_mark_eV": -11.3, "upper_mark_eV": -5.6}, "S 3p": {"electrons_per_atom": 4.3, "centre_eV": -2.83, "lower_mark_eV": -6.4, "upper_mark_eV": -0.5}, "Br 4p": {"electrons_per_atom": 5.7, "centre_eV": -1.55, "lower_mark_eV": -2.0, "upper_mark_eV": -1.3}}, "shares_within_0.3_eV_of_the_valence_band_top_percent": {"S 3p": 42, "Au 5d": 34, "N 2p": 6, "Br 4p": 3, "C 2p": 1, "the rest": 13}, "shares_within_0.3_eV_of_the_conduction_band_bottom_percent": {"C 2p": 25, "N 2p": 16, "S 3p": 11, "H 1s": 7, "Au 5d": 2, "the rest": 38}, "shares_of_the_highest_filled_state_percent": {"Au 5d": 46, "S 3p": 30, "N 2p": 2, "the rest": 20}, "shares_of_the_lowest_empty_state_percent": {"C 2p": 14, "N 2p": 9, "S 3p": 8, "H 1s": 8, "the rest": 61}}, "structure": {"cell": {"a": 8.613, "b": 16.118, "c": 6.469, "beta": 98.06}, "sites": [["Au", "4a", 0, 0, 0], ["C", "8f", 0.2414, 0.1375, 0.206], ["N", "8f", 0.1823, 0.4298, 0.718], ["N", "8f", 0.2127, 0.2889, 0.7165], ["H", "8f", 0.1024, 0.4254, 0.5864], ["H", "8f", 0.1213, 0.284, 0.5997], ["H", "8f", 0.2141, 0.4866, 0.7746], ["H", "8f", 0.2219, 0.2623, 0.2418], ["S", "8f", 0.0888, 0.1343, 0.003], ["Br", "4e", 0, 0.3689, 0.25]], "relaxed_in": "r²SCAN+rVV10", "starting_structure": "a measured one from the Crystallography Open Database"}, "ground_state": {"method": "r²SCAN+rVV10", "program": "our DFT code", "energy_above_hull_meV_per_atom": 49, "magnetic_order": "none"}, "notes_on_the_results": {"notes": ["What a shell has below the lowest energy that is counted, as in the 2s bands of N, O and F, is left out, so its count can be short. That limit may run through a band here, so the marks and centres of N 2p and H 1s may depend on it."]}, "run_times": {"this_property": ["Our DFT code, r²SCAN+rVV10 single point with density of states (36 atoms, 4×4×4 k-mesh, 576-point k-mesh for the density of states): 70 s on 16 vCPUs (AMD EPYC)."]}}